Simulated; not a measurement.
{"series": "Capture at the levels of Ni_B in cubic BN", "what_changes": "the charge", "about": "These values are gathered from the members' own records, and the series may have further members that aren't given here. A pair of members is compared in the methods that have both. The methods disagree on it if two put it in opposite orders, each by more than any stated margin, and it's otherwise too close to tell if one is within that margin. Signs are counted likewise. A percentage is null where the mean size is within the margin. Agreement between methods doesn't show that they're right.", "quantities": [{"quantity": "the level above the valence band, in eV", "methods_and_checks": ["DFT, in supercells of 120 to 224 sites, with the screened hybrid HSE06, r²SCAN with 1/ε∞ of exact exchange (DD-r²SCAN), the middle-range hybrid HISS and plain r²SCAN. Each has its own band edges and its own curves, along the line between the two charges' minima. A small v is a vacancy. HSE06's levels passed their lab check, missing 55 measured ones, mostly in Si, Ge and GaN, by 0.13 eV on average (10% of the gap), while HISS's and r²SCAN's failed it. HSE06's differences within a host missed by 0.14 eV, nearly their own mean size, its only three in oxides were about 0.4 eV too shallow, and no gate oxide or silicon nitride was checked."], "members": [{"member": "(+1/0)", "note": "Its own record has further notes.", "HSE06": 0.17, "DD-r²SCAN": 0.37, "HISS": 0.25, "r²SCAN": 0.14}, {"member": "(0/-1)", "HSE06": 2.71, "DD-r²SCAN": 3.0, "HISS": 2.9, "r²SCAN": 2.42}, {"member": "(-1/-2)", "HSE06": 5.12, "DD-r²SCAN": 5.76, "HISS": 5.62, "r²SCAN": 4.44}], "agreement": {"margin": 0.03, "all methods": {"on_each_member's_sign": {"agree": 3, "disagree": 0}, "on_each_pair's_order": {"agree": 3, "disagree": 0}}, "DD-r²SCAN against HSE06": {"on_each_member's_sign": {"agree": 3, "disagree": 0}, "on_each_pair's_order": {"agree": 3, "disagree": 0}, "mean_difference": 0.377, "mean_absolute_difference_as_percent_of_the_mean_size": 14.1, "mean_absolute_difference_in_changes_between_members_as_percent_of_their_mean_size": 8.9}, "HISS against HSE06": {"on_each_member's_sign": {"agree": 3, "disagree": 0}, "on_each_pair's_order": {"agree": 3, "disagree": 0}, "mean_difference": 0.257, "mean_absolute_difference_as_percent_of_the_mean_size": 9.6, "mean_absolute_difference_in_changes_between_members_as_percent_of_their_mean_size": 8.5}, "r²SCAN against HSE06": {"on_each_member's_sign": {"agree": 3, "disagree": 0}, "on_each_pair's_order": {"agree": 3, "disagree": 0}, "mean_difference": -0.333, "mean_absolute_difference_as_percent_of_the_mean_size": 12.5, "mean_absolute_difference_in_changes_between_members_as_percent_of_their_mean_size": 13.1}}}, {"quantity": "the mean of the two charges' relaxation energies, in eV", "methods_and_checks": ["DFT, in supercells of 120 to 224 sites, with the screened hybrid HSE06, r²SCAN with 1/ε∞ of exact exchange (DD-r²SCAN), the middle-range hybrid HISS and plain r²SCAN. Each has its own band edges and its own curves, along the line between the two charges' minima. A small v is a vacancy. These missed their lab check: 20 in HSE06, mostly in GaN, were too large by 0.17 eV on average (53% of their mean), as an offset and not a factor, though changes within a host were good to 28%."], "members": [{"member": "(+1/0)", "note": "Its own record has further notes.", "HSE06": 0.34, "DD-r²SCAN": 0.35, "HISS": 0.4, "r²SCAN": 0.3}, {"member": "(0/-1)", "HSE06": 0.46, "DD-r²SCAN": 0.5, "HISS": 0.49, "r²SCAN": 0.43}, {"member": "(-1/-2)", "HSE06": 0.44, "DD-r²SCAN": 0.47, "HISS": 0.47, "r²SCAN": 0.43}], "agreement": {"margin": 0.03, "all methods": {"on_each_member's_sign": {"agree": 3, "disagree": 0}, "on_each_pair's_order": {"disagree": 0}}, "DD-r²SCAN against HSE06": {"on_each_member's_sign": {"agree": 3, "disagree": 0}, "on_each_pair's_order": {"disagree": 0}, "mean_difference": 0.0267, "mean_absolute_difference_as_percent_of_the_mean_size": 6.5, "mean_absolute_difference_in_changes_between_members_as_percent_of_their_mean_size": 25.0}, "HISS against HSE06": {"on_each_member's_sign": {"agree": 3, "disagree": 0}, "on_each_pair's_order": {"disagree": 0}, "mean_difference": 0.04, "mean_absolute_difference_as_percent_of_the_mean_size": 9.7, "mean_absolute_difference_in_changes_between_members_as_percent_of_their_mean_size": 25.0}, "r²SCAN against HSE06": {"on_each_member's_sign": {"agree": 3, "disagree": 0}, "on_each_pair's_order": {"disagree": 0}, "mean_difference": -0.0267, "mean_absolute_difference_as_percent_of_the_mean_size": 6.5, "mean_absolute_difference_in_changes_between_members_as_percent_of_their_mean_size": 25.0}}}, {"quantity": "the classical barrier to capturing an electron, in eV, where the level is in the gap and the curves give one under 2.5", "methods_and_checks": ["DFT, in supercells of 120 to 224 sites, with the screened hybrid HSE06, r²SCAN with 1/ε∞ of exact exchange (DD-r²SCAN), the middle-range hybrid HISS and plain r²SCAN. Each has its own band edges and its own curves, along the line between the two charges' minima. A small v is a vacancy. These missed their lab check: half of 16 in HSE06 were 0.12 to 2.3 eV where the measured activation energy is under 0.09, so a high one doesn't show that the real capture is slow."], "members": [{"member": "(+1/0)", "note": "Its own record has further notes. HSE06's is over 2.5."}, {"member": "(0/-1)", "note": "HSE06's is over 2.5. r²SCAN's rests on an extended curve."}, {"member": "(-1/-2)", "HSE06": 0.03, "r²SCAN": 0.01}]}]}